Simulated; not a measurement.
{"formula": "Y2RhSi", "space_group": "Amm2", "property": "orbital make-up of the electronic states", "method": {"name": "r²SCAN, with Löwdin's projections of the states", "program": "our DFT code", "known_error": "In our tests on 61 crystals, our DFT code and VASP agreed within 0.05 eV on a centre and 1 point on a share nine times in ten, but another choice of orbitals often changes a share by 10 to 60% of itself, and typically moves a centre by 0.1 eV, or by 0.3 for an early metal's d and 0.7 for a metal's p."}, "notes": ["Our DFT code projects the states on free atoms' orbitals, made orthogonal by Löwdin's method, and our own script averages over energy, so counts and shares are approximate.", "A shell's centre is the mean energy of the middle 80% of its filled states, over all its element's atoms, and its marks are the means around their 10% and 90% points. Its count includes its share of the bonds, so a formally empty shell has one too.", "Energies are from the Fermi level, and states are counted down to −12 eV, or −17 for Y 4d and Si 3p. A shell may have gaps between its marks, so its centre is a mean and needn't be a level. Weight in a distant band can pull a mark far out, and the centre too.", "Densities of states are of both spins, and are converged to about 5%, except beside narrow peaks and in dips. Those at the Fermi level are averaged over about 0.1 eV, so beside a steep edge they take in its tail.", "The rest of the states lies in shells that aren't named, such as most elements' outer s, or in no orbital, as between the atoms. Most metals' empty p shells aren't projected on, so their neighbours' counts and shares take in part of that weight.", "The d shell of Y is wide enough to take in part of the neighbours' states, so its weight in the filled states and at the Fermi level can be too high."], "structure": {"cell": {"a": 3.998, "b": 4.14, "c": 10.601}, "sites": [["Y", "2a", 0, 0, 0], ["Y", "2b", 0.5, 0, 0.2807], ["Rh", "2a", 0, 0, 0.7149], ["Si", "2b", 0.5, 0, 0.5736]], "relaxed_in": "r²SCAN", "starting_structure": "a calculated one from the Alexandria database"}, "values": {"filled_shells": {"Y 4d": {"electrons_per_atom": 2.0, "centre_eV": -2.05, "lower_mark_eV": -5.3, "upper_mark_eV": -0.3}, "Rh 4d": {"electrons_per_atom": 8.4, "centre_eV": -2.64, "lower_mark_eV": -3.7, "upper_mark_eV": -1.3}, "Si 3p": {"electrons_per_atom": 3.1, "centre_eV": -2.57, "lower_mark_eV": -4.2, "upper_mark_eV": -0.5}}, "states_at_the_fermi_level_per_eV_per_atom": 0.59, "mean_states_per_eV_per_atom_in_ranges_from_the_fermi_level": {"−1.5 to 0 eV": 0.7, "−0.3 to 0 eV": 0.65, "0 to 0.3 eV": 0.79, "0 to 1.5 eV": 0.75}, "shares_at_the_fermi_level_percent": {"Y 4d": 49, "Si 3p": 20, "Rh 4d": 17, "the rest": 14}, "states_at_the_fermi_level_per_eV_per_atom_of_its_element": {"Y 4d": 0.58, "Rh 4d": 0.4, "Si 3p": 0.47}}, "ground_state": {"method": "r²SCAN", "program": "our DFT code", "energy_above_hull_meV_per_atom": 31, "magnetic_order": "none"}, "notes_on_the_results": {"notes": ["Within 1.5 eV of the Fermi level the density of states, per eV and atom and averaged over about 0.1 eV, is highest (1.04) at +0.95 eV. Within 1.5 eV of the Fermi level it is lowest (0.48) at +0.60 eV."]}, "run_times": {"this_property": ["Our DFT code, r²SCAN single point with density of states (4 atoms, 9×9×9 k-mesh, 17×17×17 k-mesh for the density of states): 13 s on 16 vCPUs (AMD EPYC)."]}}